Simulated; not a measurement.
{"conductor": "IrAl (CsCl type)", "boundary": "Σ59 (553)[1-10] symmetric tilt boundary", "disorientation_deg": 46.0, "series": ["The resistance of grain boundaries in IrAl (CsCl type): symmetric tilt about [1-10]", "The resistance of the Σ59 (553)[1-10] symmetric tilt boundary in cubic conductors"], "method": "Landauer transmission at zero bias between two semi-infinite perfect crystals, from plane-wave PAW DFT in our DFT code, in r²SCAN, PBEsol, LAK (the meta-GGA of Lebeda, Aschebrock and Kümmel) and PBEsol+SOC (with spin–orbit coupling), all on one structure. The junction's potential comes from a slab of 254 atoms, with about 15 Å or more of each crystal, k-points that span 57 Å or more, Fermi–Dirac occupations at 300 K and no search for lower electronic states. Each crystal's potential comes from a bulk run of its own. The plane waves fade out smoothly around 570 eV in r²SCAN, 330 eV in PBEsol, 570 eV in LAK and 330 eV in PBEsol+SOC. The conductance per area, G, is averaged over the electrons' energies at 300 K, with the atoms at rest, and is summed over 861 inequivalent k-points in r²SCAN, which the program refined. With G₁ and G₂ the perfect crystals' ballistic conductances, the specific resistance is 1/G − (1/G₁ + 1/G₂)/2, a formula that takes the arriving electrons' directions to be randomised. 1 fΩ m² is 10⁻¹⁵ Ω m². In r²SCAN, PBEsol, LAK and PBEsol+SOC we left out the program's second self-consistent run, at 300 K and on refined k-points.", "structure_found_by": "The clean boundary is flat, ordered and at 0 K. 2,171 trials on interatomic potentials, ranked by the learned potential PET-MAD, proposed its forms, at the crystal's own composition. r²SCAN relaxed the best in a periodic bicrystal, whose boundaries are about 14 Å apart, and this is the lowest that ended soundly, or the simplest that ties with it. It was then set between two perfect crystals at r²SCAN's lattice, which were held at the offset of that bicrystal's grains, and r²SCAN relaxed the 20 Å between them again, in a slab with about 7 Å or more of each.", "tests": "On 15 ordered grain boundaries in 11 conductors, 25 Å of each crystal in the slab changed the resistance by at most 0.5%. Relaxing a region about 10 Å thicker around each of those boundaries changed its resistance by at most 2%. As a second code, SIESTA with TBtrans repeated 200 of our smaller ordered boundaries in PBEsol, on the same structures and by the same formula. Of those, 95 had a guest, and 183 were drawn at random. It gave no result on 2 more. Our DFT code's whole resistance differed from SIESTA's by a median 1.3%, and by at most 20%.", "lab_check": "We found no usable measurement of the resistance of a boundary or fault in such a compound. On elemental metals' clean boundaries this method missed its lab check, as in earlier studies, since real polycrystals resisted up to several times as much.", "doubts": ["Some of these results are doubtful; see the notes after them."], "results": {"r²SCAN": {"specific_resistance_fOhm_m2": 9.06, "conductance_per_fOhm_m2": 0.08139, "perfect_crystal's_ballistic_conductance_per_fOhm_m2": 0.31, "percent_of_channels_reflected": 73.7, "program's_estimate_of_the_k_sum's_error_in_the_conductance_percent": 0.8}, "PBEsol": {"specific_resistance_fOhm_m2": 7.99, "conductance_per_fOhm_m2": 0.09039, "perfect_crystal's_ballistic_conductance_per_fOhm_m2": 0.325, "percent_of_channels_reflected": 72.2, "program's_estimate_of_the_k_sum's_error_in_the_conductance_percent": 0.8}, "LAK": {"specific_resistance_fOhm_m2": 11.3, "conductance_per_fOhm_m2": 0.06728, "perfect_crystal's_ballistic_conductance_per_fOhm_m2": 0.282, "percent_of_channels_reflected": 76.1, "program's_estimate_of_the_k_sum's_error_in_the_conductance_percent": 0.8}, "PBEsol+SOC": {"specific_resistance_fOhm_m2": 10.3, "conductance_per_fOhm_m2": 0.07389, "perfect_crystal's_ballistic_conductance_per_fOhm_m2": 0.306, "percent_of_channels_reflected": 75.9, "program's_estimate_of_the_k_sum's_error_in_the_conductance_percent": 0.9}}, "range_across_methods_as_percent_of_their_mean": 34.5, "resistivity_that_one_such_boundary_across_a_line_every_10_nm_would_add_uOhm_cm": {"r²SCAN": 90.6, "PBEsol": 79.9, "LAK": 113, "PBEsol+SOC": 103}, "copper_calculated_likewise": {"boundary": "Σ5 (210)[001] symmetric tilt boundary", "specific_resistance_fOhm_m2": {"r²SCAN": 0.142, "PBEsol": 0.14, "LAK": 0.146}, "this_boundary's_over_that": {"r²SCAN": 64, "PBEsol": 57, "LAK": 77}}, "the_boundary": {"about": "In r²SCAN, for the clean boundary in the periodic bicrystal. A bond joins unlike atoms within 3.24 Å. An atom is disturbed if its neighbours lie, as a root mean square, over a tenth of the shortest bond from their places in either grain.", "lattice_constants_A": [2.994, 2.994, 2.994], "energy_J_m2": 1.461, "excess_volume_A3_per_A2": 0.56, "repeat's_area_A2": 68.8, "the_boundary's_plane_is": "no mirror or glide plane", "disturbed_atoms_per_nm2": 39.2, "net_bonds_missing_per_nm2": 20.3, "shortest_distances_A": {"bicrystal": {"Al–Al": 2.5, "Al–Ir": 2.41, "Ir–Ir": 2.75}, "bulk": {"Al–Al": 2.99, "Al–Ir": 2.59, "Ir–Ir": 2.99}}}, "its_electrons": {"method": "r²SCAN", "percent_reflected_at_0.15_eV_below_the_Fermi_level_at_it_and_0.15_eV_above": [74, 74, 76], "least_and_most_Bader_charge_e": {"between_the_crystals": {"Ir": [-3.08, -1.83], "Al": [2.08, 2.33]}, "in_the_lower_crystal": {"Ir": -2.33, "Al": 2.33}}}, "structure": {"repeat_in_the_plane_A": [[4.2336, 0.0, 0.0], [-2.1168, 16.2594, 0.0]], "lower_crystal": {"fills_the_heights_below_A": 4.138, "vectors_A": [[4.2336, 0.0, 0.0], [-2.1168, 16.2594, 0.0], [2.1168, -6.3384, 0.3897]], "atoms_A": [["Ir", 3.175, 1.161, 4.625], ["Al", 3.175, 0.61, 7.158]]}, "atoms_between_A": [["Ir", 1.058, 7.5, 4.235], ["Al", 1.058, 12.462, 4.421], ["Ir", 3.175, 1.168, 4.625], ["Al", 3.175, 6.124, 4.819], ["Ir", -1.058, 11.086, 5.012], ["Al", -1.058, 16.05, 5.203], ["Ir", 1.058, 4.75, 5.403], ["Al", 1.058, 9.705, 5.592], ["Ir", 1.058, 14.666, 5.78], ["Al", 3.175, 3.379, 5.988], ["Ir", -1.058, 8.327, 6.167], ["Al", -1.058, 13.293, 6.386], ["Ir", 1.058, 2.005, 6.564], ["Al", 1.058, 6.947, 6.774], ["Ir", 1.058, 11.913, 6.946], ["Al", 3.175, 0.626, 7.137], ["Ir", 3.175, 5.574, 7.347], ["Al", -1.058, 10.535, 7.562], ["Ir", -1.058, 15.501, 7.71], ["Al", 1.058, 4.208, 7.974], ["Ir", 1.058, 9.151, 8.086], ["Al", 1.058, 14.116, 8.325], ["Ir", 3.175, 2.836, 8.498], ["Al", 3.175, 7.787, 8.719], ["Ir", -1.058, 12.751, 8.899], ["Al", 1.058, 1.462, 9.124], ["Ir", 1.058, 6.417, 9.279], ["Al", 1.058, 11.345, 9.49], ["Ir", 3.175, 0.063, 9.602], ["Al", 3.175, 5.057, 9.962], ["Ir", -1.058, 9.984, 10.013], ["Al", -1.058, 14.958, 10.319], ["Ir", 1.058, 3.693, 10.464], ["Al", 1.058, 8.609, 10.649], ["Ir", 1.058, 13.538, 10.83], ["Al", 3.175, 2.34, 11.022], ["Ir", 3.175, 7.261, 11.198], ["Al", -1.058, 12.166, 11.55], ["Ir", 1.058, 0.951, 11.546], ["Al", 1.058, 5.867, 11.926], ["Ir", 1.058, 10.773, 11.931], ["Al", 1.058, 15.754, 12.01], ["Ir", 3.175, 4.488, 12.426], ["Ir", -1.058, 14.488, 12.842], ["Ir", 1.058, 8.192, 13.126], ["Al", -1.058, 9.692, 13.217], ["Ir", 3.175, 1.548, 13.332], ["Al", 1.058, 12.886, 13.364], ["Al", 1.058, 3.047, 13.516], ["Al", 3.175, 6.776, 13.728], ["Ir", 1.058, 5.511, 14.429], ["Al", 1.058, 15.435, 14.495], ["Ir", 1.058, 10.508, 14.68], ["Ir", 1.058, 0.62, 15.004], ["Al", -1.058, 11.832, 15.198], ["Al", 3.175, 2.066, 15.684], ["Al", 1.058, 8.097, 15.713], ["Ir", 1.058, 13.212, 15.84], ["Al", 3.175, 4.944, 15.96], ["Al", -1.058, 14.596, 16.188], ["Ir", 1.058, 3.382, 16.226], ["Ir", -1.058, 9.566, 16.545], ["Ir", 1.058, 15.952, 16.953], ["Al", 1.058, 10.955, 17.116], ["Ir", 1.058, 5.97, 17.256], ["Al", 1.058, 1.106, 17.462], ["Al", 3.175, 7.317, 17.684], ["Ir", -1.058, 12.399, 17.747], ["Ir", 3.175, 2.435, 18.163], ["Al", 1.058, 13.757, 18.294], ["Ir", 1.058, 8.731, 18.422], ["Al", 1.058, 3.837, 18.656], ["Ir", -1.058, 15.143, 18.878], ["Al", -1.058, 10.121, 18.977], ["Ir", 3.175, 5.184, 19.263], ["Al", 3.175, 0.257, 19.436], ["Ir", 1.058, 11.512, 19.641], ["Al", 1.058, 6.552, 19.744], ["Ir", 1.058, 1.618, 20.065], ["Al", -1.058, 12.904, 20.21], ["Ir", 3.175, 7.936, 20.376], ["Al", 3.175, 3.003, 20.612], ["Ir", 1.058, 14.283, 20.815], ["Al", 1.058, 9.296, 20.931], ["Ir", 1.058, 4.363, 21.211], ["Al", -1.058, 15.664, 21.373], ["Ir", -1.058, 10.686, 21.563], ["Al", 3.175, 5.744, 21.727], ["Ir", 3.175, 0.775, 21.979], ["Al", 1.058, 12.06, 22.145], ["Ir", 1.058, 7.111, 22.334], ["Al", 1.058, 2.157, 22.549], ["Ir", -1.058, 13.446, 22.742], ["Al", -1.058, 8.483, 22.905], ["Ir", 3.175, 3.533, 23.139], ["Al", 1.058, 14.827, 23.329], ["Ir", 1.058, 9.861, 23.499], ["Al", 1.058, 4.913, 23.712], ["Ir", -1.058, 16.203, 23.903], ["Al", -1.058, 11.231, 24.095]], "upper_crystal": {"fills_the_heights_above_A": 24.19, "vectors_A": [[-4.2336, 0.0, 0.0], [2.1168, -16.2594, 0.0], [-2.1168, 6.3384, 0.3897]], "atoms_A": [["Ir", -1.058, 15.098, 18.831], ["Al", -1.058, 15.649, 21.364]]}}, "notes_on_the_results": {"doubts": ["In r²SCAN, PBEsol, LAK and PBEsol+SOC: a crystal's potential in the slab strays from its bulk's by over 0.15 eV somewhere, so the slab may be too short.", "In the transmission's longer slab r²SCAN leaves a force of 0.19 eV/Å on a relaxed atom."]}, "run_times": ["r²SCAN relaxation between two leads, in our DFT code (172 atoms): 195 s on 32 vCPUs (AMD EPYC).", "r²SCAN transmission in our DFT code, in which at least one calculation stopped for want of memory (254 atoms): 2,915 s on 32 vCPUs (Intel Xeon).", "r²SCAN transmission in our DFT code (254 atoms): 12,525 s on 32 vCPUs (Intel Xeon).", "PBEsol transmission in our DFT code (254 atoms): 10,370 s on 32 vCPUs (AMD EPYC).", "LAK transmission in our DFT code, in which at least one calculation stopped for want of memory (254 atoms): 1,596 s on 32 vCPUs (Intel Xeon).", "LAK transmission in our DFT code (254 atoms): 19,317 s on 32 vCPUs (Intel Xeon).", "PBEsol+SOC transmission in our DFT code (254 atoms): 3,571 s on one H100."]}